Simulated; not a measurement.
{"formula": "Hf2SbAs", "space_group": "R3m", "property": "Bader charges", "method": {"name": "r²SCAN, with Bader's analysis of the density", "program": "our DFT code", "known_error": "In our tests on over 100 crystals, our DFT code's and VASP's mean charges of an element differed by 0.01 e in the median, and by about 0.3 e at most, in perchlorates, where our DFT code's match a calculation with all the electrons."}, "notes": ["Sites are numbered by element in the order of the structure's list, and are given only where an element's atoms differ by 0.05 e or more.", "A Bader charge is not an oxidation state: in a salt it's usually smaller, and in an alloy it also counts how the atoms share the space.", "Our own script averages the atoms' charges, and gives any maximum of the density on a bond between two like atoms of a non-metal or metalloid to those atoms.", "Electrons between the atoms, as in an electride, count as an atom's unless the density has a maximum there.", "The values leave out spin–orbit coupling."], "caution": "The crystal's structure or ground state is in some doubt; see the notes after the results.", "values": {"mean_charges_e": {"Hf": 1.56, "Sb": -1.32, "As": -1.81}, "charges_of_unlike_sites_e": {"Hf1": 1.63, "Hf2": 1.5}, "mean_basin_volumes_Å3": {"Hf": 15.4, "Sb": 30.7, "As": 25.1}}, "structure": {"cell": {"a": 3.845, "c": 20.312}, "sites": [["Hf", "3a", 0, 0, 0], ["Hf", "3a", 0, 0, 0.1885], ["Sb", "3a", 0, 0, 0.4268], ["As", "3a", 0, 0, 0.5959]], "relaxed_in": "r²SCAN", "starting_structure": "a calculated one from the Alexandria database"}, "ground_state": {"method": "r²SCAN", "program": "our DFT code", "energy_above_hull_meV_per_atom": 52, "magnetic_order": "none"}, "notes_on_the_results": {"notes": ["The remaining notes are on the crystal's structure and ground state.", "The crystal lies 52 meV per atom above another structure of this formula, one built by analogy with a form of Hf₂SbP, in space group P6_3/mmc."]}, "run_times": {"this_property": ["Our DFT code, r²SCAN single point with Bader charges (4 atoms, 2,916 k-points): 28 s on 4 vCPUs (AMD EPYC)."]}}